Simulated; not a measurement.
{"formula": "CuSbAsO6", "space_group": "C2/c", "property": "effective masses", "method": {"name": "r²SCAN without spin–orbit coupling or phonons, as the bare bands' conductivity masses, averaged over each edge's carriers at 300 K", "program": "The DFT code and BoltzTraP2 26.3.1"}, "notes": ["A carrier's mass is the harmonic mean over directions.", "The distance to the next band is the least at one k-point, among the states within 0.1 eV of the edge.", "The moments are held in their order, which a real crystal may have lost at 300 K. Another order, even of nearly the same energy, can halve or double a heavy mass.", "Coordinates of k are in the reciprocal axes of the conventional cell.", "The remaining notes are on the crystal's structure and ground state.", "r²SCAN can choose the wrong magnetic order, or give one to a crystal that really has none."], "caution": "Some of these results are doubtful; see the notes after them.", "structure": {"cell": {"a": 4.913, "b": 8.832, "c": 9.001, "beta": 90.98}, "sites": [["Cu", "4a", 0, 0, 0], ["Sb", "4e", 0, 0.3048, 0.25], ["As", "4e", 0, 0.6349, 0.25], ["O", "8f", 0.1507, 0.482, 0.3631], ["O", "8f", 0.1675, 0.2213, 0.862], ["O", "8f", 0.1917, 0.1447, 0.37]], "relaxed_in": "r²SCAN", "starting_structure": "a calculated one from the Alexandria database"}, "values": {"electron_mass_mₑ": 4.9, "electron_masses_by_direction_mₑ": {"along a": 3.2, "along b": 4.3, "along c": 15}, "electron_density_of_states_mass_mₑ": 7.0, "effective_density_of_conduction_states_at_300_K_per_cm3": 4.6e+20, "conduction_bottom_at": "near k = (0.23, 0.41, −0.38)", "distance_to_the_next_conduction_band_of_its_spin_eV": 1.77, "hole_mass_mₑ": 3.2, "hole_masses_by_direction_mₑ": {"at 10° from the normal to the ab plane": 2.8, "along b": 3.2, "at 10° from a": 4.1}, "hole_density_of_states_mass_mₑ": 5.8, "effective_density_of_valence_states_at_300_K_per_cm3": 3.5e+20, "valence_top_at": "near k = (0.28, 0.94, 0.32)", "distance_to_the_next_valence_band_of_its_spin_eV": 0.3}, "ground_state": {"method": "r²SCAN", "program": "dft", "energy_above_hull_meV_per_atom": 62, "magnetic_order": "antiferromagnetic"}, "notes_on_the_results": {"notes": ["The conduction band comes within 0.02 eV of its bottom at a point near k = (0.24, 0.41, −0.35) too.", "HSE06 puts the valence top at zone-boundary point k = (0, 1, 0), so the holes' masses may differ from these.", "The gap of these bands, 1.18 eV, is well under HSE06's, 3.60, but HSE06 can overstate the gaps of such compounds, so either may be the nearer.", "The remaining notes are on the crystal's structure and ground state.", "The crystal's relaxation began in space group P-31c with 18 atoms in the primitive cell, and didn't keep that symmetry.", "Against the structure on which the magnetic orders were first compared, the lowest one's relaxation strains the crystal by up to 2.1% and shifts atoms by up to 0.33 Å.", "Without a U, the gap in r²SCAN of a compound with moments on an open d shell can be several times too narrow."], "on_the_method": {"known_error": "We have no test on magnets or on bands as narrow as its electrons' and holes', whose masses depend strongly on the functional, and whose real carriers often hop as small polarons."}}, "run_times": {"this_property": ["r²SCAN single point with band energies, 6 runs (18 atoms, 180 k-points, spin-polarised): from 28 s (bands at 2 k-points) to 99 s (bands at 320 k-points) on 16 vCPUs (AMD EPYC), summing to 7.0 min.", "BoltzTraP2, band interpolation and Boltzmann transport (18 atoms, 6 bands, 670 irreducible k-points): 12 s on 4 vCPUs (Intel Xeon).", "Together these used 1.9 vCPU-hours."]}}